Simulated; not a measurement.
{"formula": "MgNH", "space_group": "P6/m", "property": "point defect", "of": {"defect": "Al on Mg's site", "site": ["Mg", "6k", 0.1342, 0.7181, 0.5]}, "method": {"name": "r²SCAN supercell at one k-point, searched from several starting structures in PBEsol, corrected for its size, and set against HSE06's band edges", "program": "VASP 6.6.1, with our DFT code for the band edges and the permittivity, and pydefect 0.10.1 for the correction"}, "notes": ["Charges from +1 to −1 were calculated, in a supercell of 108 atoms whose images lie 11.0 Å apart. There, at one mean-value k-point, away from Γ, VASP relaxed twelve defect structures with PBEsol, and then, with r²SCAN, the best at each charge that the defect held. A relaxation stops, often at its first step in the second functional, once it is predicted to gain under 4 meV more in the first or 8 meV in the second, and that gain is counted. One that runs out of steps may have up to 50 meV left. The size correction (after Kumagai and Oba) uses a static permittivity of 5.3 to 7.4 by axis. Of two sites it is on the one that is lowest at a charge of +1, by 0.08 eV in PBEsol. Its other charges were started only there, and on another site its levels may differ.", "The remaining notes are on the crystal's structure and ground state.", "A real form can lie above another if it is made at high pressure or temperature. DFT can also misrank two forms, as r²SCAN puts rutile above anatase, and hcp Co above bcc.", "The gap in r²SCAN is typically 20 to 30% too narrow, by our tests."], "caution": "Some of these results are doubtful; see the notes after them.", "structure": {"cell": {"a": 11.551, "c": 3.683}, "sites": [["Mg", "6j", 0.0709, 0.4269, 0], ["Mg", "6k", 0.1342, 0.7181, 0.5], ["N", "6j", 0.1376, 0.632, 0], ["N", "6k", 0.0756, 0.3459, 0.5], ["H", "6j", 0.2377, 0.6649, 0], ["H", "6k", 0.0571, 0.2493, 0.5]], "relaxed_in": "r²SCAN", "starting_structure": "a measured one from the Crystallography Open Database"}, "values": {"host_band_gap_eV": 3.51, "stable_charges": [1, 0], "transition_levels": [{"charges": "+1/0", "above_valence_band_eV": 3.39, "below_conduction_band_eV": 0.12, "kind": "shallow donor"}], "formation_energy_with_fermi_level_at_valence_band_top_eV": {"+1": -1.78, "0": 1.61, "-1": 5.17}, "formation_energy_with_fermi_level_in_mid_gap_eV": -0.02, "growth_for_these_energies": {"chemical_potentials_from_elements_at_0_K_eV": {"Al": -2.23, "Mg": -0.85}, "in_equilibrium_with": ["N₂ gas at 1000 K and 1 bar", "solid Mg₃N₂ from the Materials Project", "solid AlN from the Materials Project"]}}, "ground_state": {"method": "r²SCAN", "program": "our DFT code", "energy_above_hull_meV_per_atom": 6, "magnetic_order": "none"}, "notes_on_the_results": {"notes": ["Aligned by the mean electrostatic potential, HSE06's valence-band top lies 0.62 eV below r²SCAN's, and its conduction-band bottom 0.13 eV above r²SCAN's, whose gap is 2.76 eV with the supercell's settings. Unless it is said below, a deep level stays put while those edges move, so its depth changes by that edge's shift.", "The level (+1/0) is shallow: no deeper state of its electron was found by a search that began in PBEsol, and a hydrogen-like model with a calculated band mass of 0.39 free-electron masses binds it by roughly 0.12 eV. No negative state was found to be stable in the gap (though −1 misses by only 0.05 eV).", "At a charge of +1, it has 4 N at 1.91 to 1.94 Å and 4 H at 2.30 to 2.40 Å, where Mg had 4 N at 2.10 to 2.15 Å and 4 H at 2.33 to 2.44 Å.", "At a charge of −1 it or the atoms near it can rearrange, but the best such structure that was found misses being stable by 0.05 eV where it comes nearest: it has 4 N at 1.82 to 1.97 Å and 3 H at 2.34 to 2.40 Å, where Mg had 4 N at 2.10 to 2.15 Å and 4 H at 2.33 to 2.44 Å (of which 1 H is now 4.58 Å away), and one H atom has moved 2.1 Å away from the defect's site.", "By these energies the crystal can't form from H₂ and N₂ at 1000 K and 1 bar (−0.71 eV for H and −1.03 eV for N), so the growth that needs the least of those gases is taken, whether or not it is the best.", "At a charge of −1 the extra electrons spread widely from each of the search's usual starting structures that settled in PBEsol, whose conduction band lies too low. So four distorted starting structures were relaxed again at a k-point where that band lies 0.67 eV higher. The lowest structure that kept those electrons localised was relaxed in r²SCAN at the usual k-point, and kept them there too.", "With the Fermi level less than 1.78 eV above the valence-band top its energy is below zero, so it would form until it had pushed the Fermi level back.", "Only the nearest neighbours are listed, so longer bonds may be left out. HSE06 often makes so wide a gap too narrow, by a few tenths of an eV or, in the widest, by over 2 eV, so levels may lie further from one edge or both than is given, and one just inside the true gap may be missed. The edges' error also passes into the formation energies of charged states, and of those with a shallow or localised carrier.", "The remaining notes are on the crystal's structure and ground state.", "The crystal lies 6 meV per atom above another structure of this formula, one from our own calculations in space group Pnma."], "on_the_method": {"known_error": "Twenty donors' levels were 0.15 eV from measured ones on average, but the seven deeper than 0.1 eV were 0.4 off and the worst 1.4; formation energies were 0.5 eV off for Schottky and Frenkel pairs, nearly all in halides, and a like calculation of neutral oxygen vacancies was 0.8 eV off."}}, "run_times": {"this_property": ["Our DFT code, r²SCAN single point (36 atoms, 24 k-points): 11 s on 4 vCPUs (Intel Xeon).", "Our DFT code, HSE06 single point with band energies (36 atoms, 24 k-points, bands at 4 k-points): 2.4 min on 16 vCPUs (Intel Xeon).", "Our DFT code, r²SCAN single point with band energies (36 atoms, 72 k-points, bands at 4 k-points): 7 s on 16 vCPUs (AMD EPYC).", "Our DFT code, r²SCAN DFPT Γ-point phonons, permittivity and Born charges with their ground state (36 atoms, 72 k-points, further k-points of its own for the field's response): 1.7 min on 16 vCPUs (AMD EPYC).", "pydefect, finite-size charge corrections, 12 runs: 2 to 3 s each on 4 vCPUs (AMD EPYC), summing to 31 s.", "Its runs, timed or not, include those on the perfect crystal, and any on an element, but not those behind its hull of competing phases."]}}